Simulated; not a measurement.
{"material": "amorphous SiO₂/largely crystalline HfO₂ with an oxide layer of 50% Ba and 50% Tl", "family": "dipole layers between amorphous silica and largely crystalline hafnia", "design": {"dopant": "Tl", "codopant": "Ba", "share": 50}, "added_cations_1e14_per_cm2": {"Ba": 3.63, "Tl": 3.63}, "method": "Learned potentials made this structure. NEP89 quenched the two films, and PET-MAD relaxed them, and then, with every mass set to 25 u, melted the middle of the stack at 5000 K, held it at 3200 K for 4.5 ps, cooled it to 1400 K in 9 ps and then to 100 K, and relaxed it. r²SCAN at 500 eV (PAW, Γ point, dipole correction) then relaxed it for up to 12 steps, towards 0.12 eV/Å. Atoms tagged 0 stayed where the potentials put them, and those tagged 2 moved as one body. The undoped stacks' and crystalline oxides' values were calculated beforehand in the DFT code, with the same PAW files. A threshold shift is the vacuum step of a blank, which is the same stack with a layer of HfO₂, less this stack's.", "check_against_measurements": "This method missed its check: for six elements, differences between mean shifts were 0.32 V off, where 0.25 was allowed and predicting no change gives 0.44. That supports a large change's direction, and not its size. The other quantities are unchecked. No measured shift was compared for Ba. No measured shift was compared for Tl.", "limits": "There is no silicon channel, gate metal or fixed charge, and the layer was put at the interface by hand. The potentials have no explicit long-range electrostatics. PET-MAD's energies favour large dipoles more than r²SCAN's do, so it probably exaggerates differences between layers. The slab's free faces can set its gap. The melt's height is fixed by an assumed volume for each oxide, which the added thickness mostly repeats.", "note": "This is one small glass. Its step scatters from glass to glass by 0.6 to 1.2 V, depending on the layer, so only the mean of many is a prediction. A state's shares are as the DFT code divides it among the atoms, and another division would give other shares.", "zero_of_the_shifts": "The blank only adds HfO₂ to HfO₂, which should shift nothing, yet its vacuum step lies 0.26 ± 0.05 V from that of the stack with no layer, for an unknown cause. So the zero of these shifts is unsure by about that much, and those from the blank were mostly more negative than the measured ones.", "threshold_shift_of_all_cells_V": {"mean": -1.198, "standard_error": 0.087, "cells": 123, "mean_from_the_stack_with_no_layer": -0.944}, "r2SCAN": {"vacuum_step_hafnia_less_silica_eV": 0.099, "slab_gap_eV": 2.777, "highest_filled_state_shares": {"Si": 0.0, "O": 0.94, "Hf": 0.05, "Tl": 0.0, "Ba": 0.0}, "lowest_empty_state_shares": {"Si": 0.03, "O": 0.3, "Hf": 0.0, "Tl": 0.63, "Ba": 0.03}, "threshold_shift_V": -1.725, "largest_force_left_eV_per_angstrom": 0.294, "dopants": {"Ba": {"effective_coordination_number": 5.24, "oxygen_bond_angstrom": 2.699, "share_of_its_oxygens_on_Si": 0.63, "share_of_its_oxygens_on_Hf": 0.47}, "Tl": {"effective_coordination_number": 2.8, "oxygen_bond_angstrom": 2.606, "share_of_its_oxygens_on_Si": 0.77, "share_of_its_oxygens_on_Hf": 0.31}}, "Si_O_Si_bridges": 43, "oxygens_on_one_Si": 10, "O_O_bonds": 0}, "structure_from_the_learned_potentials": {"cell_angstrom": [10.5, 10.5, 30.0], "elements": "Si Si O O Si O O Si O Si Si Si O O O O Si Si O O O O Si O O O O O Si O Si O O O O O Si O Si O Si O O O O O O O O O Si O Si Si Si Si O Si O O O O O Si Si O O O O O O Si O O O O O O Hf O O O O O Hf O O Hf O Hf O O Hf O O O Hf Hf O Hf Hf O O Hf O O O O Hf Hf O Hf Hf Hf O O O O Hf O O O O O O O Hf O Hf Hf O O Hf O O O O Hf Hf Hf O Hf O O Tl Ba O Tl Tl O Ba O O O Ba Ba O Tl", "tags": "10011110111001011101001010100101101010011100011111101000111000010011101011221221211222222111112112122221121222212121111222111111212221212121112211111111111111", "positions_angstrom": [[4.058, 3.023, 13.53], [10.06, 7.42, 6.574], [2.42, 7.739, 7.713], [3.708, 8.223, 10.063], [7.785, 2.449, 17.18], [0.152, 4.748, 12.037], [6.184, 5.01, 12.231], [6.4, 3.985, 7.121], [3.872, 10.276, 14.892], [1.662, 1.307, 12.457], [6.832, 3.486, 12.316], [7.18, 6.887, 6.268], [9.618, 8.591, 7.626], [3.114, 1.938, 12.734], [2.889, 2.609, 8.637], [0.741, 9.097, 9.852], [10.052, 3.719, 13.162], [7.922, 3.425, 9.628], [6.654, 5.325, 6.178], [0.698, 3.608, 9.685], [2.307, 5.9, 5.917], [6.117, 7.909, 5.537], [4.624, 5.152, 11.684], [0.992, 3.598, 7.111], [4.289, 4.548, 10.206], [8.722, 7.001, 5.708], [0.301, 6.369, 9.994], [6.251, 1.048, 8.685], [8.091, 9.01, 7.991], [6.761, 3.165, 10.729], [3.432, 8.661, 8.563], [1.666, 0.773, 10.924], [6.841, 3.796, 17.094], [0.709, 1.144, 8.558], [5.699, 2.663, 13.189], [4.889, 4.062, 7.69], [10.459, 4.842, 10.426], [2.571, 5.163, 8.391], [4.986, 8.916, 6.162], [2.236, 8.224, 14.662], [1.468, 0.018, 9.483], [9.706, 7.98, 11.813], [0.806, 8.001, 5.67], [0.138, 6.085, 7.335], [6.625, 2.439, 6.54], [7.02, 0.552, 11.383], [8.494, 1.903, 9.465], [3.775, 3.159, 15.06], [10.325, 4.384, 14.557], [8.885, 4.558, 10.252], [3.333, 7.91, 11.584], [2.778, 10.134, 8.556], [0.425, 7.799, 10.811], [1.266, 2.675, 8.446], [3.678, 4.028, 8.757], [6.469, 0.862, 7.06], [4.354, 6.724, 11.929], [2.782, 9.557, 13.984], [3.693, 4.402, 12.746], [7.447, 4.266, 8.32], [7.717, 10.283, 7.004], [4.834, 8.659, 7.769], [3.55, 8.438, 5.476], [7.387, 0.685, 9.855], [1.484, 5.181, 7.166], [7.299, 7.582, 7.754], [0.345, 2.257, 12.837], [7.967, 9.648, 9.464], [8.005, 2.502, 18.861], [5.354, 0.035, 6.135], [3.611, 9.183, 12.546], [2.321, 7.546, 6.098], [2.465, 7.736, 20.841], [0.038, 9.557, 18.655], [3.639, 4.215, 24.473], [6.084, 7.709, 24.521], [10.287, 7.614, 20.354], [6.404, 5.957, 22.709], [7.521, 0.709, 22.989], [2.48, 6.168, 18.704], [3.683, 5.954, 22.512], [7.989, 9.46, 18.857], [2.75, 2.066, 18.704], [8.938, 9.457, 22.512], [7.522, 4.208, 22.995], [8.892, 7.709, 24.469], [3.638, 0.71, 24.464], [2.273, 7.706, 22.99], [6.079, 0.705, 24.514], [9.114, 8.493, 17.293], [5.425, 9.455, 18.793], [7.3, 7.662, 17.147], [9.231, 9.484, 20.446], [8.376, 3.386, 12.914], [8.886, 0.711, 24.465], [10.374, 0.666, 20.758], [1.343, 7.78, 19.04], [10.186, 5.957, 24.098], [2.606, 9.436, 18.795], [2.273, 4.208, 22.995], [4.938, 9.455, 24.092], [6.403, 2.459, 22.706], [1.158, 9.458, 22.71], [6.542, 0.645, 19.233], [6.925, 1.054, 17.109], [6.083, 4.204, 24.524], [10.269, 4.361, 20.067], [8.932, 2.462, 22.512], [4.935, 5.956, 24.1], [2.269, 0.709, 22.993], [3.682, 2.465, 22.514], [9.135, 5.902, 20.48], [7.524, 7.707, 22.994], [3.869, 2.499, 20.379], [1.154, 5.956, 22.703], [9.075, 2.428, 16.275], [9.412, 9.05, 15.499], [7.749, 7.77, 20.841], [9.397, 2.531, 20.354], [8.89, 4.215, 24.47], [3.686, 9.455, 22.508], [1.152, 2.458, 22.703], [5.034, 0.649, 20.64], [4.981, 7.64, 20.529], [2.597, 4.176, 20.86], [2.529, 0.683, 20.892], [1.318, 0.682, 19.266], [5.342, 5.936, 18.701], [10.185, 9.456, 24.099], [3.762, 5.888, 20.299], [0.834, 7.705, 24.52], [0.829, 0.709, 24.522], [4.935, 2.458, 24.099], [0.089, 2.134, 18.745], [0.833, 4.205, 24.52], [7.799, 4.152, 20.878], [3.642, 7.708, 24.463], [3.974, 9.408, 20.386], [10.184, 2.458, 24.097], [6.534, 7.628, 19.107], [7.825, 0.676, 20.818], [6.504, 4.269, 19.188], [6.409, 9.456, 22.701], [8.932, 5.959, 22.512], [6.638, 5.745, 15.678], [9.13, 0.74, 14.468], [5.451, 2.426, 18.982], [7.476, 7.46, 11.003], [3.961, 7.988, 16.496], [1.505, 0.03, 13.481], [0.775, 4.185, 17.495], [0.023, 7.082, 17.531], [5.039, 4.268, 20.579], [7.88, 5.905, 18.98], [4.345, 1.495, 16.703], [0.125, 7.035, 14.166], [1.774, 7.53, 11.74], [6.021, 9.969, 13.237]]}, "structure_after_r2SCAN": {"cell_angstrom": [10.5, 10.5, 30.0], "elements": "Si Si O O Si O O Si O Si Si Si O O O O Si Si O O O O Si O O O O O Si O Si O O O O O Si O Si O Si O O O O O O O O O Si O Si Si Si Si O Si O O O O O Si Si O O O O O O Si O O O O O O Hf O O O O O Hf O O Hf O Hf O O Hf O O O Hf Hf O Hf Hf O O Hf O O O O Hf Hf O Hf Hf Hf O O O O Hf O O O O O O O Hf O Hf Hf O O Hf O O O O Hf Hf Hf O Hf O O Tl Ba O Tl Tl O Ba O O O Ba Ba O Tl", "tags": "10011110111001011101001010100101101010011100011111101000111000010011101011221221211222222111112112122221121222212121111222111111212221212121112211111111111111", "positions_angstrom": [[3.935, 2.981, 13.552], [10.06, 7.42, 6.574], [2.42, 7.739, 7.713], [3.757, 8.159, 10.02], [8.242, 0.986, 16.99], [0.085, 4.432, 12.143], [6.177, 4.859, 12.222], [6.4, 3.985, 7.121], [4.2, 10.388, 14.629], [1.644, 1.192, 12.415], [6.724, 3.295, 12.255], [7.18, 6.887, 6.268], [9.618, 8.591, 7.626], [2.94, 2.083, 12.626], [2.889, 2.609, 8.637], [0.788, 9.0, 9.853], [9.897, 3.286, 13.155], [7.883, 3.396, 9.632], [6.654, 5.325, 6.178], [0.684, 3.588, 9.692], [2.307, 5.9, 5.917], [6.117, 7.909, 5.537], [4.631, 5.084, 11.717], [0.992, 3.598, 7.111], [4.223, 4.484, 10.25], [8.722, 7.001, 5.708], [0.246, 6.289, 10.227], [6.251, 1.048, 8.685], [8.091, 9.01, 7.991], [6.654, 3.096, 10.641], [3.432, 8.661, 8.563], [1.698, 0.67, 10.891], [7.289, 2.332, 16.951], [0.709, 1.144, 8.558], [5.535, 2.552, 13.13], [4.889, 4.062, 7.69], [10.418, 4.727, 10.548], [2.571, 5.163, 8.391], [4.986, 8.916, 6.162], [2.537, 8.233, 14.683], [1.446, -0.032, 9.46], [9.863, 8.119, 11.988], [0.806, 8.001, 5.67], [0.138, 6.085, 7.335], [6.625, 2.439, 6.54], [6.95, 0.558, 11.368], [8.489, 1.884, 9.475], [3.611, 3.028, 15.084], [10.179, 3.796, 14.62], [8.844, 4.503, 10.302], [3.459, 7.868, 11.554], [2.778, 10.134, 8.556], [0.503, 7.77, 10.933], [1.266, 2.675, 8.446], [3.678, 4.028, 8.757], [6.469, 0.862, 7.06], [4.468, 6.673, 11.887], [3.065, 9.519, 13.936], [3.682, 4.465, 12.87], [7.447, 4.266, 8.32], [7.717, 10.283, 7.004], [4.834, 8.659, 7.769], [3.55, 8.438, 5.476], [7.368, 0.674, 9.859], [1.484, 5.181, 7.166], [7.299, 7.582, 7.754], [0.183, 1.87, 12.742], [7.961, 9.641, 9.467], [8.551, 0.999, 18.651], [5.354, 0.035, 6.135], [3.813, 9.136, 12.469], [2.321, 7.546, 6.098], [2.988, 6.208, 20.677], [0.595, 8.056, 18.497], [4.167, 2.666, 24.318], [6.612, 6.161, 24.366], [10.803, 6.079, 20.119], [6.932, 4.409, 22.554], [8.049, -0.839, 22.834], [2.985, 4.609, 18.568], [4.211, 4.406, 22.358], [8.536, 8.006, 18.698], [3.357, 0.523, 18.524], [9.466, 7.908, 22.357], [8.049, 2.66, 22.84], [9.42, 6.161, 24.315], [4.166, -0.838, 24.309], [2.8, 6.158, 22.836], [6.607, -0.844, 24.359], [9.68, 7.041, 17.167], [5.963, 7.889, 18.62], [7.872, 6.188, 17.033], [9.77, 8.001, 20.291], [8.264, 3.105, 12.79], [9.414, -0.837, 24.31], [10.926, -0.841, 20.574], [1.912, 6.249, 18.868], [10.714, 4.408, 23.943], [3.175, 7.886, 18.603], [2.8, 2.66, 22.84], [5.465, 7.906, 23.938], [6.931, 0.911, 22.552], [1.686, 7.909, 22.556], [7.05, -0.875, 19.032], [7.33, -0.37, 16.913], [6.611, 2.656, 24.37], [10.787, 2.847, 19.877], [9.459, 0.914, 22.358], [5.463, 4.407, 23.946], [2.797, -0.839, 22.838], [4.21, 0.917, 22.359], [9.677, 4.381, 20.339], [8.052, 6.158, 22.84], [4.408, 0.958, 20.245], [1.681, 4.408, 22.549], [9.512, 1.055, 16.043], [9.976, 7.684, 15.407], [8.284, 6.232, 20.676], [9.941, 0.997, 20.172], [9.418, 2.666, 24.316], [4.213, 7.906, 22.353], [1.68, 0.909, 22.548], [5.58, -0.904, 20.461], [5.513, 6.113, 20.392], [3.133, 2.622, 20.704], [3.062, -0.858, 20.715], [1.88, -0.814, 19.062], [5.867, 4.392, 18.59], [10.713, 7.908, 23.945], [4.282, 4.342, 20.158], [1.362, 6.156, 24.366], [1.356, -0.839, 24.367], [5.462, 0.909, 23.945], [0.639, 0.629, 18.549], [1.361, 2.657, 24.366], [8.351, 2.607, 20.727], [4.17, 6.16, 24.308], [4.503, 7.869, 20.239], [10.711, 0.909, 23.943], [7.066, 6.065, 18.984], [8.356, -0.831, 20.634], [7.054, 2.75, 19.104], [6.936, 7.907, 22.546], [9.46, 4.411, 22.357], [7.409, 4.417, 15.499], [9.727, -0.684, 14.207], [6.002, 0.936, 18.885], [7.63, 7.417, 11.176], [4.695, 7.426, 16.424], [1.732, -0.072, 13.448], [1.023, 2.821, 17.208], [0.654, 5.658, 17.242], [5.584, 2.746, 20.476], [8.437, 4.364, 18.813], [4.857, 1.325, 16.566], [1.17, 6.058, 14.33], [1.907, 7.464, 11.76], [6.271, 9.934, 13.351]]}, "run_times": ["melt and quench of 2 cells with the learned potential PET-MAD, 64 runs (158 atoms): 1,939 to 5,186 s each on 4 vCPUs (AMD EPYC, Intel Xeon).", "r²SCAN relaxation, 123 runs (158 atoms): 122 to 1,612 s each on 16 vCPUs (AMD EPYC, Intel Xeon).", "HSE06 single point, 4 runs (158 atoms): 371 to 1,193 s each on 16 vCPUs (AMD EPYC, Intel Xeon)."]}